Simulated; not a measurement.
{"formula": "TlDyTe2", "space_group": "R-3m", "property": "Seebeck coefficient against doping and temperature", "of": {"carriers": "holes"}, "method": {"name": "Boltzmann equation at a constant relaxation time, on r²SCAN's bands with spin–orbit coupling and without rVV10", "program": "VASP 6.6.1 and BoltzTraP2 26.3.1", "known_error": "In our tests on 18 doped crystals with gaps under 1 eV in r²SCAN, it missed 76 measured coefficients by 24 μV/K in the median, and nine in ten by under 100."}, "notes": ["The bands are VASP's, with its own PAW files, since our DFT code can't give spin–orbit coupling with the PAW files that we made to hold 4f in the core. So their gap without the coupling can differ from the ground state's.", "BoltzTraP2 interpolated the bands from 336 k-points that symmetry leaves distinct, and misses further points near the edges by about 1 meV.", "Each mass is that of one parabolic band with as many holes and the same conductivity or Seebeck coefficient. Those are of the holes alone, and count the undoped crystal's own among them.", "The values without an axis are for grains of all orientations side by side.", "While one sign of carrier conducts, the coefficient depends on how the relaxation time changes with energy, and not on its length. The second set of values has scattering in proportion to the density of states, which in doped crystals missed measurements by more, nearly always falling short, and sometimes had the wrong sign.", "The highest power factor is sought among the dopings of 10¹⁷ to 10²¹ per cm³ that give the coefficient the carriers' own sign, and leave the Fermi level within 0.5 eV of the gap.", "Doping only moves the Fermi level in the static crystal's bands, which is crude at 10²¹ per cm³. Phonon drag and polarons are left out, and whether the crystal can be so doped or so heated isn't calculated.", "The remaining notes are on the crystal's structure and ground state.", "Dy is calculated as trivalent, with its 4f electrons held in the core, so their moment and levels are left out. Its PAW file is pslibrary's, regenerated with an added f projector that was set by agreement with VASP.", "Without spin–orbit coupling, a narrow gap in r²SCAN+rVV10 of a compound of Sb, Te, Hg or Tl can be too wide as well as too narrow.", "With spin–orbit coupling a gap in r²SCAN+rVV10 is usually too narrow, so it needn't be nearer the real one than the gap without.", "The ground state's values with spin–orbit coupling are our DFT code's without it, plus the changes that VASP finds in r²SCAN, since our DFT code can't add it with our PAW files that hold 4f electrons in the core."], "caution": "Some of these results are doubtful; see the notes after them.", "structure": {"cell": {"a": 4.399, "c": 24.271}, "sites": [["Tl", "3a", 0, 0, 0], ["Dy", "3b", 0, 0, 0.5], ["Te", "6c", 0, 0, 0.2384]], "relaxed_in": "r²SCAN+rVV10", "starting_structure": "a calculated one from the Materials Project"}, "values": {"net_doping_per_cm3": [1e+18, 1e+19, 1e+20, 1e+21], "seebeck_coefficient_microvolt_per_K": {"300 K": [286, 116, 34, null], "600 K": [375, 193, 67, null], "900 K": [220, 240, 100, null]}, "seebeck_coefficient_with_scattering_by_density_of_states_microvolt_per_K": {"300 K": [233, 76, 9, null], "600 K": [319, 137, 22, null], "900 K": [314, 181, 39, null]}, "seebeck_coefficient_by_axis_microvolt_per_K": {"a": {"300 K": [286, 116, 35, null], "600 K": [373, 194, 70, null], "900 K": [136, 239, 105, null]}, "c": {"300 K": [286, 117, 31, null], "600 K": [377, 191, 62, null], "900 K": [371, 242, 92, null]}}, "conductivity_over_relaxation_time_1e18_per_ohm_m_s": {"300 K": [0.14, 1.3, 9.5, null], "600 K": [0.13, 1.2, 9.3, null], "900 K": [0.25, 1.1, 9.0, null]}, "conductivity_over_relaxation_time_by_axis_1e18_per_ohm_m_s": {"a": {"300 K": [0.12, 1.1, 8.6, null], "600 K": [0.11, 1.1, 8.4, null], "900 K": [0.24, 1.0, 8.2, null]}, "c": {"300 K": [0.17, 1.6, 12, null], "600 K": [0.16, 1.5, 11, null], "900 K": [0.27, 1.4, 11, null]}}, "undoped_seebeck_coefficient_microvolt_per_K": {"600 K": 191, "900 K": 115}, "undoped_seebeck_coefficient_with_scattering_by_density_of_states_microvolt_per_K": {"600 K": 517, "900 K": 340}, "undoped_seebeck_coefficient_by_axis_microvolt_per_K": {"a": {"600 K": 26, "900 K": -8}, "c": {"600 K": 555, "900 K": 392}}, "undoped_conductivity_over_relaxation_time_1e18_per_ohm_m_s": {"600 K": 0.015, "900 K": 0.2}, "undoped_conductivity_over_relaxation_time_by_axis_1e18_per_ohm_m_s": {"a": {"600 K": 0.015, "900 K": 0.21}, "c": {"600 K": 0.014, "900 K": 0.19}}, "undoped_carriers_of_each_sign_per_cm3": {"600 K": 8.7e+16, "900 K": 1.3e+18}, "fermi_level_below_the_valence_band_top_eV": {"300 K": [-0.02, 0.07, 0.32, null], "600 K": [-0.1, 0.04, 0.31, null], "900 K": [-0.15, -0.01, 0.29, null]}, "conductivity_mass_in_electron_masses": {"300 K": [0.21, 0.22, 0.3, null], "600 K": [0.23, 0.23, 0.3, null], "900 K": [0.25, 0.25, 0.31, null]}, "seebeck_mass_in_electron_masses": {"300 K": [0.2, 0.2, 0.24, null], "600 K": [0.2, 0.21, 0.25, null], "900 K": [0.22, 0.22, 0.26, null]}, "highest_power_factor_over_relaxation_time_1e10_W_per_m_K2_s": {"300 K": 1.8, "600 K": 4.9, "900 K": 9.0}, "doping_at_that_power_factor_per_cm3": {"300 K": 7e+18, "600 K": 2e+19, "900 K": 6e+19}, "seebeck_coefficient_at_that_power_factor_microvolt_per_K": {"300 K": 135, "600 K": 135, "900 K": 124}, "gap_of_these_bands_eV": 0.65}, "ground_state": {"method": "r²SCAN+rVV10", "program": "our DFT code", "energy_above_hull_meV_per_atom": 0, "magnetic_order_without_4f_moments": "none"}, "notes_on_the_results": {"notes": ["The undoped crystal's own electrons and holes change the coefficient by 10 μV/K or more up to 10¹⁸ per cm³ at 900 K, and the second set's often at heavier doping and lower temperature too. Those values hang on the gap, and on giving electrons and holes the same relaxation time. r²SCAN usually makes a gap too narrow. In our DFT code and without spin–orbit coupling, HSE06 gives these bands a gap of 0.95 eV.", "The bands have a gap of 0.65 eV, against a gap of 0.78 eV without spin–orbit coupling. The 4f electrons of Dy are held in the core. That leaves out their moments, which would scatter the carriers, and their levels, which may lie in the gap and trap them.", "Within 0.3 eV of their top, the valence bands have maxima at the zone-boundary point k = (0, 0, 1.5) (one valley). Here k is in the reciprocal axes of the conventional cell. Valleys with a barrier of under 15 meV between them count as one.", "The undoped values hang on the gap, and the coefficient above all on the assumption that electrons and holes have the same relaxation time. At 600 K they hold only for a perfect crystal, since a real one's defects can outnumber so few carriers. At 300 K the gap is too wide for the sums to give them.", "A null Seebeck coefficient at one doping is where the Fermi level would lie over 0.5 eV beyond the gap, which wasn't calculated.", "The remaining notes are on the crystal's structure and ground state.", "The ground state's band edges weren't searched for again with spin–orbit coupling, so its gap with that may be too wide."]}, "run_times": {"this_property": ["VASP, r²SCAN single point, 2 runs (4 atoms): 15 s (49 k-points, light settings) and 57 s (196 k-points) on 4 vCPUs (AMD EPYC).", "VASP, r²SCAN single point with band energies (4 atoms, 196 k-points, bands at 108 k-points): 2.7 min on 4 vCPUs (AMD EPYC).", "VASP, r²SCAN+SOC single point with band energies, 3 runs (4 atoms, 196 k-points): from 4.7 min (bands at 42 k-points) to 12 min (bands at 204 k-points) on 16 vCPUs (Intel Xeon), summing to 27 min.", "BoltzTraP2, band interpolation and Boltzmann transport (4 atoms, 5 bands, 336 irreducible k-points): 7 s on 4 vCPUs (AMD EPYC).", "BoltzTraP2, band interpolation and search for valleys (4 atoms, 5 bands, 336 irreducible k-points): 5 s on 4 vCPUs (AMD EPYC).", "Together these used 7.5 vCPU-hours."]}}